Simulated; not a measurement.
{"formula": "Ni2TaAl", "space_group": "Fm-3m", "property": "a structure, formation energy and energy above competing phases from up to four learned potentials", "method": {"name": "a look by learned potentials, starting from the crystal as relaxed in r²SCAN", "program": "UPET 0.3.1; MACE 0.3.16; ASE 3.30", "run_in": "the learned potential PET-OMATPES", "as_run": ["Learned potentials relaxed the crystal again, with its symmetry kept, so the structure and all values here come from their relaxations and not from DFT's. They give no moments and no gap. This is PET-OMATPES's structure."], "in_general": "Up to four learned potentials, and not DFT, relax the crystal, its elements and its likeliest competing phases: PET-MAD 1.6 and PET-OMATPES, which learned r²SCAN, and PET-OMat and MACE-MPA-0, which learned PBE. The first that suits it gives the values. None has dispersion or tells magnetic orders apart. For nine in ten dense, nonmagnetic crystals, volume was within 1% of r²SCAN's, and energy above competing phases within 25 meV per atom. ASE relaxes each structure, and our own scripts compare their energies. A gas is taken as a solid, with a fixed correction to r²SCAN's gas in the potentials that learned that functional."}, "notes": ["potential | learned from | space group | volume (Å³ per atom) | formation energy (eV per atom) | height above the lowest mixture (meV per atom) | height above the formula's lowest other listed structure (meV per atom)", "Fixed settings of the potentials' relaxations of a crystal and its competing phases, unless a run says otherwise: BFGS moves the atoms and the cell together, in steps of up to 0.15 Å, until the forces are under 0.003 eV/Å or ten energies in a row lie within 0.04 meV per atom. It stops after 300 steps, or fewer in a cell of over 20 atoms, and has then settled only if its energy moved by under 2 meV per atom in the last fifth of those steps."], "structure": {"cell": {"a": 5.935}, "sites": [["Ni", "8c", 0.25, 0.25, 0.25], ["Ta", "4a", 0, 0, 0], ["Al", "4b", 0.5, 0.5, 0.5]], "relaxed_in": "r²SCAN", "starting_structure": "a calculated one from the Materials Project"}, "values": {"volume_in_a_learned_potential_at_its_own_relaxed_structure_in_Å³_per_atom": 13.07, "formation_energy_in_a_learned_potential_at_its_own_relaxed_structures_in_eV_per_atom": -0.472, "energy_above_competing_phases_in_a_learned_potential_at_its_own_relaxed_structures_in_meV_per_atom": 23}, "notes_on_the_results": {"notes": ["Learned potentials relaxed the crystal again, with its symmetry kept, so the structure and all values here come from their relaxations and not from DFT's. They give no moments and no gap. This is PET-OMATPES's structure.", "Relaxed Ni₂TaAl: space group Fm-3m, 4 atoms in the primitive cell, 13.07 Å³ per atom, 10.33 g/cm³", "{\"group\": \"Fm-3m\", \"cell\": {\"a\": 5.936}, \"sites\": [[\"Ni\", \"8c\", 0.25, 0.25, 0.25], [\"Ta\", \"4a\", 0, 0, 0], [\"Al\", \"4b\", 0.5, 0.5, 0.5]]}", "Neighbours: Ni has 4 Ta at 2.57 Å, 4 Al at 2.57 Å and 6 Ni at 2.97 Å. Ta has 8 Ni at 2.57 Å and 6 Al at 2.97 Å. Al has 8 Ni at 2.57 Å and 6 Ta at 2.97 Å.", "PET-OMATPES | r²SCAN | Fm-3m | 13.07 | −0.472 | 8 | 23", "PET-OMat | PBE | Fm-3m | 13.33 | −0.472 | −1 | 22", "MACE-MPA-0 | PBE | Fm-3m | 13.31 | −0.444 | 28 | 37", "Each potential's energies are on its own scale. It relaxed the elements too, and the listed phases that were likeliest to compete: 17 compounds of other formulas and one other structure of this formula. In PET-OMATPES the energy above these competing phases is 23 meV per atom, which is the height above the lowest other listed structure.", "PET-MAD is left out, since it learned from calculations without spin. Given the above, the following numbers count as no result, and can be far off. PET-MAD gave a volume of 13.00 Å³ per atom, a formation energy of −0.525 eV per atom, a height of 12 meV per atom above the lowest mixture and a height of 59 meV per atom above the formula's lowest other listed structure.", "In PET-OMATPES, the lowest mixture is 50% NiAl (from the Materials Project, space group Pm-3m), 30% Ta₂Ni (from the Materials Project, space group I4/mcm) and 20% TaNi₃ (from the Materials Project, space group I4/mmm), by atoms. In PET-OMat, it is 50% NiAl (from the Materials Project, space group Pm-3m), 30% Ta₂Ni (from the Materials Project, space group I4/mcm) and 20% TaNi₃ (from the Materials Project, space group Pmmn), by atoms. In MACE-MPA-0, it is 50% NiAl (from the Materials Project, space group Pm-3m), 43% Ta₇Ni₆ (structure by analogy, space group R-3m) and 7% TaNi₃ (from the Materials Project, space group Pmmn), by atoms. In PET-MAD, it is 50% NiAl (from the Materials Project, space group Pm-3m), 25% Ta₂Ni (from the Materials Project, space group I4/mcm) and 25% TaNi₂ (from the Materials Project, space group I4/mmm), by atoms. In each potential, the formula's lowest other listed structure is Ni₂TaAl (from Alexandria, space group P6_3/mmc).", "Relaxing the crystal took 2 steps in PET-OMATPES (from PET-OMat's result), 2 steps in PET-OMat and 3 steps in MACE-MPA-0."]}, "run_times": {"this_calculation": ["The learned potentials MACE-MPA-0, PET-MAD, PET-OMat and PET-OMATPES, relaxation in each, 24 runs: from 11 s (1 atom) to 44 s (20 atoms) on 4 vCPUs, summing to 10 min."]}}